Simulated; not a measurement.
{"series": "Core levels after adsorption of the β-diketones on Mo(110), with half a layer of O in threefold hollows (2×1)", "what_changes": "the end groups", "about": "These values are gathered from the members' own records, and the series may have further members that aren't given here. A pair of members is compared in the methods that have both. The methods disagree on it if two put it in opposite orders, each by more than any stated margin, and it's otherwise too close to tell if one is within that margin. Signs are counted likewise. A percentage is null where the mean size is within the margin. Agreement between methods doesn't show that they're right.", "quantities": [{"quantity": "O 1s binding energy from the Fermi level, in eV", "methods_and_checks": ["Plane-wave PAW DFT in VASP 6.6.1, as the difference of total energies with and without a core hole, corrected on a surface for the hole's periodic images. Each functional takes the same structure, which r²SCAN+rVV10 in our DFT code relaxed, mostly from a learned potential's proposal. Each element's binding energies are tied to one measured line, so the functionals' agreement on their size shows little, and it's their changes between members that test them. The runs have a frozen core, and on our test molecules r²SCAN's 2p shifts of Al, Si, P and S were on average 6 to 7% larger than all-electron PySCF's, by up to 0.6 eV, and some metals' were off by as large a share or more. A small shift whose initial- and final-state parts nearly cancel can be off by a larger one. A member with unlike atoms of an element gives the sort that its note names. Unless the quantity names an element, that atom can be of another element from one member to the next, as the one that binds comes first. Outside metals each face has its own zero, its vacuum level, so a change of binding energy between faces includes that of their potentials, and spectra wouldn't show it as it stands. Members can differ in their site and coverage, and their own records have the known errors."], "members": [{"member": "Hacac", "note": "1s of O in Hacac, bonded to C, and to 2 Mo of the surface; its sort is unchecked against measurements", "r²SCAN": 532.08, "RPBE": 531.99, "PBEsol": 532.17}, {"member": "Hhfac", "note": "1s of O in Hhfac, bonded to C, and to 3 Mo of the surface; its sort is unchecked against measurements", "r²SCAN": 532.21, "RPBE": 532.18, "PBEsol": 532.39}], "agreement": {"margin": 0.1, "all methods": {"on_each_member's_sign": {"agree": 2, "disagree": 0}, "on_each_pair's_order": {"agree": 1, "disagree": 0}}, "RPBE against r²SCAN": {"on_each_member's_sign": {"agree": 2, "disagree": 0}, "on_each_pair's_order": {"agree": 1, "disagree": 0}, "mean_difference": -0.06, "mean_absolute_difference_as_percent_of_the_mean_size": 0.0, "mean_absolute_difference_in_changes_between_members_as_percent_of_their_mean_size": 46.2}, "PBEsol against r²SCAN": {"on_each_member's_sign": {"agree": 2, "disagree": 0}, "on_each_pair's_order": {"agree": 1, "disagree": 0}, "mean_difference": 0.135, "mean_absolute_difference_as_percent_of_the_mean_size": 0.0, "mean_absolute_difference_in_changes_between_members_as_percent_of_their_mean_size": 69.2}}}, {"quantity": "shift of the named atom's line from the free molecule's, in eV", "methods_and_checks": ["Plane-wave PAW DFT in VASP 6.6.1, as the difference of total energies with and without a core hole, corrected on a surface for the hole's periodic images. Each functional takes the same structure, which r²SCAN+rVV10 in our DFT code relaxed, mostly from a learned potential's proposal. Each element's binding energies are tied to one measured line, so the functionals' agreement on their size shows little, and it's their changes between members that test them. The runs have a frozen core, and on our test molecules r²SCAN's 2p shifts of Al, Si, P and S were on average 6 to 7% larger than all-electron PySCF's, by up to 0.6 eV, and some metals' were off by as large a share or more. A small shift whose initial- and final-state parts nearly cancel can be off by a larger one. A member with unlike atoms of an element gives the sort that its note names. Unless the quantity names an element, that atom can be of another element from one member to the next, as the one that binds comes first. Outside metals each face has its own zero, its vacuum level, so a change of binding energy between faces includes that of their potentials, and spectra wouldn't show it as it stands. Members can differ in their site and coverage, and their own records have the known errors."], "members": [{"member": "Hacac", "note": "1s of O in Hacac, bonded to C, and to 2 Mo of the surface; counted from free Hacac's O bonded to C; its sort is unchecked against measurements", "r²SCAN": -0.03, "RPBE": -0.24, "PBEsol": 0.0}, {"member": "Hhfac", "note": "1s of O in Hhfac, bonded to C, and to 3 Mo of the surface; counted from free Hhfac's O bonded to C; its sort is unchecked against measurements", "RPBE": -1.61, "PBEsol": -1.4}]}, {"quantity": "C 1s binding energy from the Fermi level, in eV", "methods_and_checks": ["Plane-wave PAW DFT in VASP 6.6.1, as the difference of total energies with and without a core hole, corrected on a surface for the hole's periodic images. Each functional takes the same structure, which r²SCAN+rVV10 in our DFT code relaxed, mostly from a learned potential's proposal. Each element's binding energies are tied to one measured line, so the functionals' agreement on their size shows little, and it's their changes between members that test them. The runs have a frozen core, and on our test molecules r²SCAN's 2p shifts of Al, Si, P and S were on average 6 to 7% larger than all-electron PySCF's, by up to 0.6 eV, and some metals' were off by as large a share or more. A small shift whose initial- and final-state parts nearly cancel can be off by a larger one. A member with unlike atoms of an element gives the sort that its note names. Unless the quantity names an element, that atom can be of another element from one member to the next, as the one that binds comes first. Outside metals each face has its own zero, its vacuum level, so a change of binding energy between faces includes that of their potentials, and spectra wouldn't show it as it stands. Members can differ in their site and coverage, and their own records have the known errors."], "members": [{"member": "Hacac", "note": "1s of C in Hacac, bonded to O and 2 C; its sort is unchecked against measurements", "r²SCAN": 285.97, "RPBE": 285.8, "PBEsol": 285.98}, {"member": "Hhfac", "note": "1s of C in Hhfac, bonded to O and 2 C, and to Mo of the surface; its sort is unchecked against measurements", "r²SCAN": 285.74, "RPBE": 285.73, "PBEsol": 285.9}], "agreement": {"margin": 0.1, "all methods": {"on_each_member's_sign": {"agree": 2, "disagree": 0}, "on_each_pair's_order": {"agree": 0, "disagree": 0, "too_close_to_tell": 1}}, "RPBE against r²SCAN": {"on_each_member's_sign": {"agree": 2, "disagree": 0}, "on_each_pair's_order": {"agree": 0, "disagree": 0, "too_close_to_tell": 1}, "mean_difference": -0.09, "mean_absolute_difference_as_percent_of_the_mean_size": 0.0, "mean_absolute_difference_in_changes_between_members_as_percent_of_their_mean_size": 69.6}, "PBEsol against r²SCAN": {"on_each_member's_sign": {"agree": 2, "disagree": 0}, "on_each_pair's_order": {"agree": 0, "disagree": 0, "too_close_to_tell": 1}, "mean_difference": 0.085, "mean_absolute_difference_as_percent_of_the_mean_size": 0.0, "mean_absolute_difference_in_changes_between_members_as_percent_of_their_mean_size": 65.2}}}, {"quantity": "shift from the substrate's own line, of a surface atom that the species has changed, in eV", "methods_and_checks": ["Plane-wave PAW DFT in VASP 6.6.1, as the difference of total energies with and without a core hole, corrected on a surface for the hole's periodic images. Each functional takes the same structure, which r²SCAN+rVV10 in our DFT code relaxed, mostly from a learned potential's proposal. Each element's binding energies are tied to one measured line, so the functionals' agreement on their size shows little, and it's their changes between members that test them. The runs have a frozen core, and on our test molecules r²SCAN's 2p shifts of Al, Si, P and S were on average 6 to 7% larger than all-electron PySCF's, by up to 0.6 eV, and some metals' were off by as large a share or more. A small shift whose initial- and final-state parts nearly cancel can be off by a larger one. A member with unlike atoms of an element gives the sort that its note names. Unless the quantity names an element, that atom can be of another element from one member to the next, as the one that binds comes first. Outside metals each face has its own zero, its vacuum level, so a change of binding energy between faces includes that of their potentials, and spectra wouldn't show it as it stands. Members can differ in their site and coverage, and their own records have the known errors."], "members": [{"member": "Hacac", "note": "3d5/2 of surface Mo bonded to O and 10 Mo, and to O of the species; its sort is unchecked against measurements", "r²SCAN": 0.36, "RPBE": 0.3, "PBEsol": 0.31}, {"member": "Hhfac", "note": "3d5/2 of surface Mo bonded to O and 10 Mo, and to 2 O of the species; its sort is unchecked against measurements", "r²SCAN": 0.53, "RPBE": 0.49, "PBEsol": 0.5}], "agreement": {"margin": 0.1, "all methods": {"on_each_member's_sign": {"agree": 2, "disagree": 0}, "on_each_pair's_order": {"agree": 1, "disagree": 0}}, "RPBE against r²SCAN": {"on_each_member's_sign": {"agree": 2, "disagree": 0}, "on_each_pair's_order": {"agree": 1, "disagree": 0}, "mean_difference": -0.05, "mean_absolute_difference_as_percent_of_the_mean_size": 11.2, "mean_absolute_difference_in_changes_between_members_as_percent_of_their_mean_size": 11.8}, "PBEsol against r²SCAN": {"on_each_member's_sign": {"agree": 2, "disagree": 0}, "on_each_pair's_order": {"agree": 1, "disagree": 0}, "mean_difference": -0.04, "mean_absolute_difference_as_percent_of_the_mean_size": 9.0, "mean_absolute_difference_in_changes_between_members_as_percent_of_their_mean_size": 11.8}}}]}